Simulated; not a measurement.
{"formula": "CrP2O6", "space_group": "C2/c", "property": "Bader charges", "method": {"name": "r²SCAN+U (U = 1 eV on Cr), with Bader's analysis of the density", "program": "our DFT code", "known_error": "In our tests on over 100 crystals, our DFT code's and VASP's mean charges of an element differed by 0.01 e in the median, and by about 0.3 e at most, in perchlorates, where our DFT code's match a calculation with all the electrons."}, "notes": ["Sites are numbered by element in the order of the structure's list, and are given only where an element's atoms differ by 0.05 e or more.", "A Bader charge is not an oxidation state: in a salt it's usually smaller, and in an alloy it also counts how the atoms share the space.", "Our own script averages the atoms' charges, and gives any maximum of the density on a bond between two like atoms of a non-metal or metalloid to those atoms.", "The remaining notes are on the crystal's structure and ground state.", "In our tests on oxides, the gap in r²SCAN with a U missed measured ones by 0.5 eV on average, and was about as often too wide as too narrow.", "r²SCAN+U can choose the wrong magnetic order, or give one to a crystal that really has none."], "values": {"mean_charges_e": {"Cr": 1.58, "P": 3.89, "O": -1.56}, "charges_of_unlike_sites_e": {"O1": -1.55, "O2": -1.53, "O3": -1.61, "O4": -1.6, "O5": -1.54, "O6": -1.53}, "mean_basin_volumes_Å3": {"Cr": 10.8, "P": 2.9, "O": 16.0}}, "structure": {"cell": {"a": 13.12, "b": 8.218, "c": 9.887, "beta": 120.24}, "sites": [["Cr", "4c", 0.25, 0.25, 0], ["Cr", "4e", 0, 0.5541, 0.25], ["P", "8f", 0.0102, 0.2391, 0.4777], ["P", "8f", 0.1855, 0.0023, 0.1933], ["O", "8f", 0.0334, 0.2636, 0.9094], ["O", "8f", 0.037, 0.3819, 0.4108], ["O", "8f", 0.0816, 0.1257, 0.1624], ["O", "8f", 0.1252, 0.1276, 0.5546], ["O", "8f", 0.2236, 0.4127, 0.8301], ["O", "8f", 0.226, 0.0718, 0.8478]], "relaxed_in": "r²SCAN+U (U = 1 eV on Cr)", "starting_structure": "a calculated one from the Materials Project"}, "ground_state": {"method": "r²SCAN+U", "program": "our DFT code", "energy_above_hull_meV_per_atom": 50, "magnetic_order": "ferrimagnetic"}, "notes_on_the_results": {"notes": ["The basins leave out 2% of the cell, where the density is under 0.001 electrons per bohr³.", "The remaining notes are on the crystal's structure and ground state.", "Its opposed Cr moments are equal, as in an antiferromagnet, and it counts as ferrimagnetic only because no symmetry relates their sites."]}, "run_times": {"this_property": ["Our DFT code, r²SCAN+U single point with Bader charges (36 atoms, 96 k-points, spin-polarised): 76 s on 16 vCPUs (AMD EPYC)."]}}